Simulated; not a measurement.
{"formula": "Ag2CoSn3Se8", "space_group": "R-3m", "property": "relaxed structure and formation energy", "method": {"name": "r²SCAN", "program": "dft", "known_error": "On magnetic metals in our tests, it missed measured formation enthalpies by 0.08 eV per atom and volumes by 2% on average. Its competing phases and elements may have used any of our builds. Put on one zero, their energies agreed within 0.13 meV per atom in nine of ten, but about one magnetic run in fifty ended in another state."}, "notes": ["A learned potential took the relaxation's first steps, and DFT finished it. No distortion of lower symmetry was looked for, except any that an order of spins or orbitals brings, so the crystal may be unstable against one.", "The values with spin–orbit coupling rest on a further run, with no atom moved and the spins started along c. All the others leave it out.", "The hull is built from a list of measured and predicted phases of these elements, in the same method. Most of those were relaxed by a learned potential and then loosely by DFT, which in a few left the potential's cell as it was.", "In our tests the cohesive energies of 22 transition metals missed by 0.4 eV per atom on average, and a compound carries its elements' errors in proportion.", "The states at the Fermi level are averaged over about 0.1 eV.", "A label such as Se1 counts that element's sites, in the structure's order.", "Our list of phases has no other structure of this formula, so none was compared.", "Without a U, r²SCAN can turn an insulating sulfide or selenide with moments into a metal, as r²SCAN did GaV₄S₈ in our tests, though most such metals had no gap in HSE06 either.", "r²SCAN can give a metal moments that are too large, or that the real one lacks, and can choose the wrong order."], "values": {"formation_energy_eV_per_atom": -0.354, "energy_above_hull_meV_per_atom": 4, "cohesive_energy_eV_per_atom": 3.24, "band_gap_eV": 0.0, "states_at_fermi_level_per_eV_per_atom": 0.2, "unenhanced_sommerfeld_coefficient_mJ_per_K2_per_mol_of_atoms": 0.48, "density_g_per_cm3": 6.14, "volume_Å3_per_atom": 24.4, "magnetic_order": "ferromagnetic", "kind_of_order_is_decided_in_this_method": true, "net_moment_μB_per_formula_unit": 1.0, "formation_energy_with_spin_orbit_eV_per_atom": -0.35, "band_gap_with_spin_orbit_eV": 0.0, "states_at_fermi_level_with_spin_orbit_per_eV_per_atom": 0.2, "dimensions_of_bonding": 3, "is_polar": false, "nearest_neighbours_Å": {"Co–Se": 2.51, "Ag–Se": 2.59, "Sn–Se": 2.72}, "neighbours": {"Ag": "4 Se (3 at 2.59 and 1 at 2.70 Å) [AgSe₄, with angles of 99 and 118°]", "Co": "6 Se at 2.51 Å [CoSe₆ octahedron]", "Sn": "6 Se (4 at 2.72 and 2 at 2.76 Å) [SnSe₆ octahedron, angles 80 to 100°]", "Se1": "1 Ag at 2.70 Å and 3 Sn at 2.76 Å", "Se2": "1 Co at 2.51 Å, 1 Ag at 2.59 Å and 2 Sn at 2.72 Å"}, "shortest_distances_of_other_pairs_Å": {"Co–Sn": 3.89, "Sn–Sn": 3.96}, "lowest_mixture_of_other_formulas": [{"formula": "AgSn4Se8", "space_group": "R-3m", "share_of_atoms": 0.659, "formation_energy_eV_per_atom": -0.402, "structure_is_from": "Alexandria"}, {"formula": "Ag8SnSe6", "space_group": "Pmn2_1", "share_of_atoms": 0.173, "formation_energy_eV_per_atom": -0.212, "structure_is_from": "the Materials Project"}, {"formula": "Co3Se4", "space_group": "Fd-3m", "share_of_atoms": 0.161, "formation_energy_eV_per_atom": -0.339, "structure_is_from": "the Materials Project"}, {"formula": "CoSe2", "space_group": "Pnnm", "share_of_atoms": 0.007, "formation_energy_eV_per_atom": -0.335, "structure_is_from": "the Materials Project"}], "energy_above_that_mixture_meV_per_atom": 4}, "structure": {"cell": {"a": 7.914, "c": 18.895}, "sites": [["Ag", "6c", 0, 0, 0.3912], ["Co", "3a", 0, 0, 0], ["Sn", "9d", 0.5, 0, 0.5], ["Se", "6c", 0, 0, 0.2483], ["Se", "18h", 0.1468, 0.8532, 0.0796]], "relaxed_in": "r²SCAN", "before_relaxation": {"source": "a calculated one, made by putting other elements into a structure from the Materials Project or the Crystallography Open Database and relaxing it with the learned potential PET-OMat", "space_group": "R-3m", "cell": {"a": 7.983, "c": 19.005}, "sites": [["Ag", "6c", 0, 0, 0.3881], ["Co", "3a", 0, 0, 0], ["Sn", "9d", 0.5, 0, 0.5], ["Se", "6c", 0, 0, 0.2475], ["Se", "18h", 0.1444, 0.8556, 0.0761]]}}, "notes_on_the_results": {"notes": ["Through its 4 Se, Ag shares corners with 3 Co and 9 Sn. Through its 6 Se, Co shares edges with 6 Sn, and corners with 6 Ag. Through its 6 Se, Sn shares edges with 2 Co and 4 Sn, and corners with 6 Ag.", "The formation energy is relative to fcc Ag, ferromagnetic fcc Co (lower in r²SCAN than its usual form), grey Sn and trigonal Se.", "It has no gap, as the valence and conduction bands overlap, by at least 0.27 eV.", "With spin–orbit coupling it has no gap, as the valence and conduction bands, of both spins together, overlap by at least 0.26 eV. Without it there is none, as they overlap by at least 0.27 eV. The two overlaps come from different k-points, so a change in them needn't all be the coupling's."]}, "run_times": {"relaxation_and_ground_state": ["The learned potential PET-OMat, first guess at the structure, which DFT may not use (14 atoms): 15 s on 4 vCPUs (AMD EPYC).", "r²SCAN single point, 14 runs: from 12 s (14 atoms, 3×3×3 k-mesh, spin-polarised) to 3.9 min (28 atoms, 200 k-points, spin-polarised) on 4 vCPUs, summing to 15 min.", "r²SCAN single point, 6 runs (spin-polarised): from 11 s (14 atoms, 7×7×7 k-mesh) to 75 s (56 atoms, 64 k-points, light settings) on 16 vCPUs, summing to 3.5 min.", "r²SCAN single point (28 atoms, 108 k-points, spin-polarised, light settings): 5 s on one H100 GPU.", "r²SCAN relaxation, 3 runs (spin-polarised): from 15 s (14 atoms, 5×5×5 k-mesh, 6 steps) to 1.9 min (28 atoms, 147 k-points, 7 steps) on 16 vCPUs, summing to 3.4 min.", "r²SCAN single point with band energies, 5 runs (14 atoms, 400 k-points, spin-polarised): from 1.7 min (bands at 12 k-points) to 7.1 min (bands at 91 k-points) on 4 vCPUs, summing to 19 min.", "r²SCAN single point with band energies (14 atoms, 400 k-points, bands at 38 k-points, spin-polarised): 4 s on one H100 GPU.", "r²SCAN single point with density of states (14 atoms, 4×4×4 k-mesh, 8×8×8 k-mesh for the density of states, spin-polarised): 71 s on 4 vCPUs (Intel Xeon Platinum 8488C).", "r²SCAN+SOC single point with density of states (14 atoms, 4×4×4 k-mesh, 8×8×8 k-mesh for the density of states): 60 s on 16 vCPUs (AMD EPYC).", "r²SCAN+SOC single point with band energies (14 atoms, 4×4×4 k-mesh, bands at 14 k-points): 7.2 min on 4 vCPUs (AMD EPYC 7571).", "Together these used 5.0 vCPU-hours and 9 s of an H100."]}}